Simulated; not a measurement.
{"formula": "RbLiMg(BH4)4", "space_group": "Aea2", "property": "spin–orbit splittings at the band edges", "method": {"name": "r²SCAN with spin–orbit coupling", "program": "dft", "known_error": "In our tests on 11 semiconductors with no atom heavier than tellurium, r²SCAN's split-off energies were typically 5% under the measured ones (in Carrier and Wei, arXiv:cond-mat/0403409), while its gaps are usually too narrow, and its spin splittings have had only one test against measurement (Sakano et al., arXiv:1205.3005)."}, "notes": ["The bands, and so the gap, were made self-consistent with spin–orbit coupling, with no atom moved.", "Coordinates of k are in the reciprocal axes of the conventional cell.", "The remaining notes are on the crystal's structure and ground state.", "The gap in r²SCAN is typically 20 to 30% too narrow, by our tests."], "values": {"r²SCAN_gap_without_the_coupling_eV": 6.96, "r²SCAN_gap_with_the_coupling_eV": 6.96, "valence_top_at": "Γ", "conduction_bottom_at": "zone-boundary point k = (0, 0, 1)", "valence_spin_splitting_meV": 0, "valence_spin_splitting_coefficient_α_eV_Å": "under 0.05", "conduction_spin_splitting_meV": 0, "conduction_spin_splitting_coefficient_α_eV_Å": "under 0.05"}, "structure": {"cell": {"a": 8.125, "b": 9.374, "c": 12.339}, "sites": [["Rb", "4a", 0, 0, -0.0001], ["Li", "4a", 0, 0, 0.3568], ["Mg", "4a", 0, 0, 0.6415], ["B", "8b", 0.1065, 0.1669, 0.5054], ["B", "8b", 0.2444, 0.4976, 0.2531], ["H", "8b", 0.019, 0.1971, 0.5837], ["H", "8b", 0.0249, 0.1888, 0.4244], ["H", "8b", 0.1309, 0.0822, 0.768], ["H", "8b", 0.137, 0.0679, 0.2258], ["H", "8b", 0.1481, 0.0411, 0.5084], ["H", "8b", 0.2148, 0.4099, 0.1817], ["H", "8b", 0.2281, 0.2402, 0.5085], ["H", "8b", 0.2347, 0.4293, 0.8354]], "relaxed_in": "r²SCAN", "starting_structure": "a calculated one from the Alexandria database"}, "ground_state": {"method": "r²SCAN", "program": "dft", "energy_above_hull_meV_per_atom": 0, "magnetic_order": "none"}, "notes_on_the_results": {"notes": ["Without the coupling, neither edge is a threefold level that lies clear of the other bands, so no split-off energy is given.", "Spins at the valence edge: the band's two branches lie within 1 meV of each other. Near Γ they have no splitting that is linear in k, or one with a coefficient under 0.05 eV Å.", "Spins at the conduction edge: the band's two branches lie within 1 meV of each other. Near the zone-boundary point k = (0, 0, 1) they have no splitting that is linear in k, or one with a coefficient under 0.05 eV Å."]}, "run_times": {"this_property": ["r²SCAN+SOC single point with band energies (46 atoms, 3×3×3 k-mesh, with a search for the band edges over many further k-points): 60 s on 16 vCPUs (Intel Xeon)."]}}